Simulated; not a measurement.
{"formula": "Cs2Y2Te3Se", "space_group": "P3m1", "property": "orbital make-up of the electronic states", "method": {"name": "r²SCAN+rVV10, with Löwdin's projections of the states", "program": "our DFT code", "known_error": "In our tests on 61 crystals, our DFT code and VASP agreed within 0.05 eV on a centre and 1 point on a share nine times in ten, but another choice of orbitals often changes a share by 10 to 60% of itself, and typically moves a centre by 0.1 eV, or by 0.3 for an early metal's d and 0.7 for a metal's p."}, "notes": ["Our DFT code projects the states on free atoms' orbitals, made orthogonal by Löwdin's method, and our own script averages over energy, so counts and shares are approximate.", "A shell's centre is the mean energy of the middle 80% of its filled states, over all its element's atoms, and its marks are the means around their 10% and 90% points. Its count includes its share of the bonds, so a formally empty shell has one too.", "Energies are from the valence-band top, and states are counted down to −17 eV. A shell may have gaps between its marks, so its centre is a mean and needn't be a level. Weight in a distant band can pull a mark far out, and the centre too.", "The shares of the highest filled and the lowest empty state are means over any states that are degenerate with them. Those within 0.3 eV can differ, since a flatter band nearby can outweigh that state.", "The rest of the states lies in shells that aren't named, such as most elements' outer s, or in no orbital, as between the atoms. Most metals' empty p shells aren't projected on, so their neighbours' counts and shares take in part of that weight.", "The empty d shell of Cs isn't projected on, so the other atoms' shares take in part of that weight.", "The d shell of Y is wide enough to take in part of the neighbours' states, so its weight in the filled states can be too high.", "These states are calculated without spin–orbit coupling, which would split Cs 5p, Se 4p and Te 5p.", "The remaining notes are on the crystal's structure and ground state.", "The gap in r²SCAN+rVV10 is typically 20 to 30% too narrow, by our tests.", "With spin–orbit coupling a gap in r²SCAN+rVV10 is usually too narrow, so it needn't be nearer the real one than the gap without."], "structure": {"cell": {"a": 4.421, "c": 17.453}, "sites": [["Cs", "1a", 0, 0, 0], ["Cs", "1b", "1/3", "2/3", 0.487], ["Y", "1c", "2/3", "1/3", 0.2298], ["Y", "1c", "2/3", "1/3", 0.7436], ["Te", "1a", 0, 0, 0.33], ["Te", "1a", 0, 0, 0.6444], ["Te", "1b", "1/3", "2/3", 0.8429], ["Se", "1b", "1/3", "2/3", 0.1466]], "relaxed_in": "r²SCAN+rVV10", "starting_structure": "a calculated one from the Open Quantum Materials Database"}, "values": {"filled_shells": {"Cs 5p": {"electrons_per_atom": 6.0, "centre_eV": -8.85, "lower_mark_eV": -9.4, "upper_mark_eV": -8.6}, "Y 4d": {"electrons_per_atom": 1.8, "centre_eV": null, "lower_mark_eV": null, "upper_mark_eV": -1.2}, "Te 5s": {"electrons_per_atom": 1.7, "centre_eV": -10.24, "lower_mark_eV": -10.6, "upper_mark_eV": -9.0}, "Te 5p": {"electrons_per_atom": 4.9, "centre_eV": -1.67, "lower_mark_eV": -2.9, "upper_mark_eV": -0.8}, "Se 4p": {"electrons_per_atom": 4.9, "centre_eV": -2.26, "lower_mark_eV": -3.1, "upper_mark_eV": -1.1}}, "shares_within_0.3_eV_of_the_valence_band_top_percent": {"Te 5p": 93, "Y 4d": 4, "Se 4p": 1, "the rest": 2}, "shares_within_0.3_eV_of_the_conduction_band_bottom_percent": {"Y 4d": 71, "Te 5p": 5, "Se 4p": 1, "the rest": 23}, "shares_of_the_highest_filled_state_percent": {"Te 5p": 98, "the rest": 2}, "shares_of_the_lowest_empty_state_percent": {"Y 4d": 70, "Te 5p": 3, "Se 4p": 1, "the rest": 26}}, "ground_state": {"method": "r²SCAN+rVV10", "program": "our DFT code", "energy_above_hull_meV_per_atom": 11, "magnetic_order": "none"}, "notes_on_the_results": {"notes": ["Part of Y 4d lies far down, among the s bands, which pull its lower mark down to −9.0 eV, and can pull its centre too, which comes out at −2.55 eV, so neither is given as a value.", "The highest energy at which Cs 5p holds most of the states is −8.48 eV, and the next band begins 4.95 eV above that."]}, "run_times": {"this_property": ["Our DFT code, r²SCAN+rVV10 single point with density of states (8 atoms, 147 k-points, 900-point k-mesh for the density of states): 41 s on 16 vCPUs (Intel Xeon)."]}}